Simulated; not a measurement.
{"formula": "SeS", "space_group": "C2", "property": "dielectric response", "method": {"name": "r²SCAN perturbation theory for the field, and r²SCAN+rVV10 finite displacements for the vibrations, at 0 K", "program": "dft", "known_error": "In our tests against measurements, in r²SCAN, electronic permittivities of main-group and closed-shell compounds were typically 4% too high (65 crystals), and static ones under 20 were 4% off (85, mostly measured at room temperature)."}, "notes": ["The indices and the reflectance, at normal incidence, hold well below the gap and above the vibrations, and the polarisability is by Clausius and Mossotti's relation. A single permittivity is a mean over directions, and the single index and the reflectance follow from the mean electronic permittivity. The principal indices are listed lowest first, and the birefringence is their spread.", "Tensors have x along a and y in the plane of a and b, and a Born tensor is that of the atom at its site's listed position, with a row for each direction of the field.", "The listed frequencies are harmonic, at Γ and transverse, with each degenerate set given once. Stability away from Γ wasn't calculated.", "The static permittivity is for a cell that keeps its shape, so it leaves out any part from a piezoelectric strain.", "The remaining notes are on the crystal's structure and ground state.", "The gap in r²SCAN+rVV10 is typically 20 to 30% too narrow, by our tests."], "values": {"static_permittivity": 6.8, "electronic_permittivity": 6.64, "ionic_permittivity": 0.15, "refractive_index": 2.58, "principal_refractive_indices": [2.273, 2.473, 2.941], "birefringence": 0.668, "reflectance_below_the_gap": 0.194, "electronic_polarisability_Å3_per_formula_unit": 8.46, "static_permittivity_tensor": [[6.15, 0, 0.02], [0, 5.38, 0], [0.02, 0, 8.85]], "electronic_permittivity_tensor": [[6.12, 0, 0.08], [0, 5.16, 0], [0.08, 0, 8.65]], "born_charges_e": [{"site": "Se", "mean": 0.1, "tensor": [[0.04, -0.15, -0.04], [-0.37, 0.15, 0.34], [-0.17, 0.04, 0.11]]}, {"site": "S", "mean": -0.1, "tensor": [[-0.04, 0.1, 0.04], [0.67, -0.15, 0.64], [0.17, 0.04, -0.11]]}], "infrared_active_frequencies_cm-1": [64, 99, 140, 195, 211, 244, 297, 298, 539], "permittivity_that_each_adds": [0.06, 0.0, 0.02, 0.04, 0.0, 0.0, 0.01, 0.0, 0.02], "other_optical_frequencies_cm-1": [], "highest_polar_longitudinal_frequency_cm-1": 543}, "structure": {"cell": {"a": 5.407, "b": 8.288, "c": 4.858, "beta": 94.71}, "sites": [["Se", "4c", 0.1917, 0, 0.4232], ["S", "4c", 0.171, 0.7974, 0.0883]], "relaxed_in": "r²SCAN+rVV10", "starting_structure": "a calculated one from the Alexandria database"}, "ground_state": {"method": "r²SCAN+rVV10", "program": "dft", "energy_above_hull_meV_per_atom": 46, "magnetic_order": "none"}, "notes_on_the_results": {"notes": ["Of the 0.15 that the ions add to the mean permittivity, 0.06 comes from the vibration at 64 cm⁻¹ (kinetic energy 59% Se and 41% S), 0.04 from that at 195 cm⁻¹ (76% S and 24% Se) and 0.02 from that at 539 cm⁻¹ (100% S). The polar vibrations' mean frequency, weighted by what each adds and taken over inverse squares, is 94 cm⁻¹.", "The lowest optical vibration's kinetic energy is 59% Se and 41% S, and the highest one's 100% S."]}, "run_times": {"this_property": ["r²SCAN+rVV10 finite-difference Γ-point phonons with their ground state (4 atoms, 150 k-points): 40 s on 16 vCPUs (AMD EPYC).", "r²SCAN DFPT permittivity and Born charges with their ground state (4 atoms, 150 k-points, further k-points of its own for the field's response): 18 s on 16 vCPUs (AMD EPYC).", "Together these used 15 vCPU-minutes."]}}